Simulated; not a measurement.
{"formula": "Ca5AgO6", "space_group": "C2/m", "property": "dielectric response", "method": {"name": "r²SCAN finite displacements for the vibrations and the Born charges, by forces and Berry phases, and HSE06 perturbation theory for the electronic permittivity, at 0 K, in its magnetic order", "program": "dft", "known_error": "In our tests of this method on magnetic insulators in which HSE06 gave a value, most of them with a U, the electronic permittivity was typically 5% from the measured one (12 crystals, whose mean errors reached 10%), and the static one typically 7% (15, many measured at room temperature, whose mean errors reached 21%), but no tested crystal had a moment on a 4d or 5d metal."}, "notes": ["Perturbation theory here doesn't take r²SCAN with spin, so the electronic permittivity is HSE06's, on the same structure.", "The indices and the reflectance, at normal incidence, hold well below the gap and above the vibrations, and the polarisability is by Clausius and Mossotti's relation. A single permittivity is a mean over directions, and the single index and the reflectance follow from the mean electronic permittivity. The principal indices are listed lowest first, and the birefringence is their spread.", "Tensors have x along a and y in the plane of a and b, and a Born tensor is that of the atom at its site's listed position, with a row for each direction of the field. An element's sites are numbered in the structure's order.", "The listed frequencies are harmonic, at Γ and transverse, with each degenerate set given once. Stability away from Γ wasn't calculated.", "The remaining notes are on the crystal's structure and ground state.", "r²SCAN can choose the wrong magnetic order, or give one to a crystal that really has none."], "caution": "Some of these results are doubtful; see the notes after them.", "structure": {"cell": {"a": 5.944, "b": 9.978, "c": 5.945, "beta": 112.01}, "sites": [["Ag", "2a", 0, 0, 0], ["Ca", "2d", 0, 0.5, 0.5], ["Ca", "4g", 0, 0.3359, 0], ["Ca", "4h", 0, 0.1619, 0.5], ["O", "4i", 0.2662, 0, 0.7306], ["O", "8j", 0.2445, 0.1669, 0.2465]], "relaxed_in": "r²SCAN", "starting_structure": "a calculated one from the Alexandria database"}, "values": {"static_permittivity": 14.6, "electronic_permittivity": 4.56, "ionic_permittivity": 10.1, "refractive_index": 2.13, "principal_refractive_indices": [1.865, 2.245, 2.271], "birefringence": 0.406, "reflectance_below_the_gap": 0.131, "electronic_polarisability_Å3_per_formula_unit": 21.2, "static_permittivity_tensor": [[14.7, 0, 0.1], [0, 14.6, 0], [0.1, 0, 14.6]], "electronic_permittivity_tensor": [[3.96, 0, 0.72], [0, 5.16, 0], [0.72, 0, 4.56]], "born_charges_e": [{"site": "Ag", "mean": 1.6, "tensor": [[1.42, 0, 0.16], [0, 1.82, 0], [0.19, 0, 1.57]]}, {"site": "Ca1", "mean": 2.31, "tensor": [[2.7, 0, 0.31], [0, 1.35, 0], [0.35, 0, 2.87]]}, {"site": "Ca2", "mean": 2.32, "tensor": [[2.42, 0, -0.27], [0, 2.78, 0], [0.17, 0, 1.77]]}, {"site": "Ca3", "mean": 2.66, "tensor": [[2.2, 0, 0.38], [0, 2.85, 0], [-0.06, 0, 2.92]]}, {"site": "O1", "mean": -2.46, "tensor": [[-2.46, 0, -0.04], [0, -2.46, 0], [-0.05, 0, -2.46]]}, {"site": "O2", "mean": -2.24, "tensor": [[-2.11, -0.24, -0.15], [-0.14, -2.38, -0.34], [-0.17, -0.34, -2.22]]}], "infrared_active_frequencies_cm-1": [118, 134, 142, 161, 208, 225, 257, 278, 278, 292, 299, 326, 344, 358, 375, 381, 396, 439], "permittivity_that_each_adds": [0.06, 0.02, 0.01, 0.06, 0.0, 1.67, 1.13, 0.5, 1.2, 0.8, 1.56, 1.76, 0.76, 0.15, 0.18, 0.13, 0.09, 0.0], "other_optical_frequencies_cm-1": [159, 211, 217, 236, 255, 285, 303, 308, 311, 331, 358, 371, 392, 429, 479], "highest_polar_longitudinal_frequency_cm-1": 538}, "ground_state": {"method": "r²SCAN", "program": "dft", "energy_above_hull_meV_per_atom": 40, "magnetic_order": "antiferromagnetic"}, "notes_on_the_results": {"notes": ["Of the 10.1 that the ions add to the mean permittivity, 1.76 comes from the vibration at 326 cm⁻¹ (kinetic energy 78% O and 22% Ca), 1.67 from that at 225 cm⁻¹ (75% Ca and 24% O) and 1.56 from that at 299 cm⁻¹ (72% O and 25% Ca). The polar vibrations' mean frequency, weighted by what each adds and taken over inverse squares, is 280 cm⁻¹.", "The lowest optical vibration's kinetic energy is 71% Ag and 22% Ca, and the highest one's 100% O.", "Where the gap without exact exchange is narrow or closed, as it is here, HSE06's electronic permittivity can be far off.", "The structure's symmetry forbids piezoelectricity.", "For comparison, the crystal was relaxed again and calculated wholly in PBEsol, with a U of 5 eV on Ag. Its volume there is 1.4% smaller. Its gap on the k-mesh is then 0.32 eV. That gives a mean electronic permittivity of 7.82 and a static one of 18.6, with the lowest vibration at 110 cm⁻¹. That relaxation, and any run in PBEsol with phonons or Berry phases, count in this record's times, but not in its values.", "The remaining notes are on the crystal's structure and ground state.", "Without a U, the gap in r²SCAN of a compound with moments on an open d shell can be several times too narrow."]}, "run_times": {"this_property": ["r²SCAN finite-difference Γ-point phonons with their ground state (24 atoms, 147 k-points, spin-polarised): 9.0 min on 16 vCPUs (AMD EPYC).", "r²SCAN single point with Berry-phase polarisation, 23 runs (24 atoms, 196 k-points, spin-polarised): 13 s to 3.8 min each on 16 vCPUs, summing to 36 min.", "HSE06 single point (24 atoms, 32 k-points, spin-polarised): 59 s on 16 vCPUs (Intel Xeon).", "HSE06 DFPT permittivity and Born charges with their ground state (24 atoms, 32 k-points, further k-points of its own for the field's response, spin-polarised): 19 min on 32 vCPUs (Intel Xeon).", "PBEsol+U single point, 4 runs (24 atoms, spin-polarised): from 10 s (16 k-points, light settings) to 23 s (32 k-points) on 4 vCPUs (Intel Xeon), summing to 62 s.", "PBEsol+U single point, 2 runs (24 atoms, spin-polarised): 14 s (128 k-points) and 22 s (147 k-points) on 16 vCPUs.", "PBEsol+U search for the lowest filling of the orbitals, 2 runs (24 atoms, 12 k-points, spin-polarised, light settings): 14 to 18 s each on 4 vCPUs (Intel Xeon).", "PBEsol+U relaxation (24 atoms, 60 k-points, spin-polarised, 6 steps): 26 s on 16 vCPUs (Intel Xeon).", "PBEsol+U single point with band energies, 2 runs (24 atoms, 147 k-points, spin-polarised): 22 s (bands at 109 k-points) and 61 s (bands at 152 k-points) on 16 vCPUs.", "PBEsol+U DFPT Γ-point phonons, permittivity and Born charges with their ground state (24 atoms, 147 k-points, 256-point k-mesh for the field's response in a reduced basis, spin-polarised): 76 min on 32 vCPUs (Intel Xeon).", "Together these used 64 vCPU-hours."]}}